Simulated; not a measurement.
{"formula": "MnTiO3", "space_group": "R-3", "property": "the optical frequencies, with the atoms that move in each", "method": {"name": "lattice dynamics at Γ, starting from the crystal as relaxed in r²SCANh", "program": "our DFT code", "run_in": "r²SCANh", "as_run": ["Our DFT code calculated the vibrations at Γ from displacements in r²SCANh, for the relaxed crystal, in its magnetic order. The force constants come from a coarser k-mesh than usual, on which soft polar vibrations come out too soft."], "in_general": "The harmonic frequencies at the zone centre of the primitive cell are calculated in the ground state's own method and magnetic order, for a metal or an insulator. They leave out the longitudinal shift, anharmonicity and the rest of the zone, so they can't show that a crystal is stable. Against 15 or more crystals' measurements, r²SCAN's and HSE06's highest frequency was typically 2 or 3% off, more if soft. Our DFT code gives the force constants, or VASP the forces on displaced atoms, from which our own scripts take them. The scripts impose the crystal's symmetry and the acoustic sum rule, and find the modes."}, "notes": ["Our DFT code calculated the vibrations at Γ from displacements in r²SCANh, for the relaxed crystal, in its magnetic order. The force constants come from a coarser k-mesh than usual, on which soft polar vibrations come out too soft."], "structure": {"cell": {"a": 5.114, "c": 14.231}, "sites": [["Mn", "6c", 0, 0, 0.1413], ["Ti", "6c", 0, 0, 0.3529], ["O", "18f", 0.0144, 0.3768, 0.9226]], "relaxed_in": "r²SCANh", "starting_structure": "a measured one from the Crystallography Open Database"}, "values": {"lowest_optical_vibration_at_Γ_in_cm⁻¹": 165, "highest_vibration_at_Γ_without_the_longitudinal_shift_in_cm⁻¹": 693}, "notes_on_the_results": {"notes": ["Optical vibrations at Γ in cm⁻¹, each with the element that has the largest share of its kinetic energy: 165 (89% Mn), 198 (×2, 90% Mn), 211 (×2, 59% Mn), 224 (55% Mn), 242 (88% Ti), 267 (×2, 92% O), 288 (×2, 72% O), 334 (×2, 51% Ti), 363 (99% O), 376 (75% O), 413 (×2, 92% O), 475 (×2, 69% O), 478 (99% O), 490 (57% O), 518 (×2, 87% O), 605 (×2, 87% O), 689 (99% O), 693 (95% O). In a polar crystal these are the transverse frequencies.", "Each element's frequency in cm⁻¹, if one of its atoms moved in every primitive cell, all in step, with the other atoms held, as a root mean square over sites and directions: Mn 197, Ti 346 and O 450. The root mean square of all the frequencies at Γ, with the three acoustic ones as zero, is 391 cm⁻¹."]}, "run_times": {"this_calculation": ["Our DFT code, r²SCANh finite-difference Γ-point phonons with their ground state (10 atoms, 50 k-points, spin-polarised): 19 min on 16 vCPUs (Intel Xeon)."]}}